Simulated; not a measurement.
{"formula": "RuV3S6", "space_group": "P-1", "property": "orbital make-up of the electronic states", "method": {"name": "r²SCAN, with Löwdin's projections of the states", "program": "our DFT code", "known_error": "In our tests on 61 crystals, our DFT code and VASP agreed within 0.05 eV on a centre and 1 point on a share nine times in ten, but another choice of orbitals often changes a share by 10 to 60% of itself, and typically moves a centre by 0.1 eV, or by 0.3 for an early metal's d and 0.7 for a metal's p."}, "notes": ["Our DFT code projects the states on free atoms' orbitals, made orthogonal by Löwdin's method, and our own script averages over energy, so counts and shares are approximate.", "A shell's centre is the mean energy of the middle 80% of its filled states, over all its element's atoms, and its marks are the means around their 10% and 90% points. Its count includes its share of the bonds, so a formally empty shell has one too.", "Energies are from the Fermi level, and states are counted down to −12 eV, or −17 for V 3d and S 3p. A shell may have gaps between its marks, so its centre is a mean and needn't be a level. Weight in a distant band can pull a mark far out, and the centre too.", "Densities of states are of both spins, and are converged to about 5%, except beside narrow peaks and in dips. Those at the Fermi level are averaged over about 0.1 eV, so beside a steep edge they take in its tail.", "The rest of the states lies in shells that aren't named, such as most elements' outer s, or in no orbital, as between the atoms. Most metals' empty p shells aren't projected on, so their neighbours' counts and shares take in part of that weight.", "The remaining notes are on the crystal's structure and ground state.", "Without a U, r²SCAN can turn an insulating sulfide or selenide with moments into a metal, as r²SCAN did GaV₄S₈ in our tests, though most such metals had no gap in HSE06 either.", "r²SCAN can give a metal moments that are too large, or that the real one lacks, and can choose the wrong order."], "caution": "The crystal's structure or ground state is in some doubt; see the notes after the results.", "structure": {"cell": {"a": 5.803, "b": 5.879, "c": 6.467, "alpha": 90.56, "beta": 116.33, "gamma": 119.56}, "sites": [["Ru", "1a", 0, 0, 0], ["V", "1g", 0, 0.5, 0.5], ["V", "2i", 0.3536, 0.1795, 0.5125], ["S", "2i", 0.16, 0.9113, 0.7461], ["S", "2i", 0.1596, 0.7493, 0.2458], ["S", "2i", 0.5009, 0.5884, 0.7566]], "relaxed_in": "r²SCAN", "starting_structure": "a calculated one from the Alexandria database"}, "values": {"filled_shells": {"Ru 4d": {"electrons_per_atom": 6.9, "centre_eV": -2.81, "lower_mark_eV": -5.7, "upper_mark_eV": -0.7}, "V 3d": {"electrons_per_atom": 3.8, "centre_eV": -2.4, "lower_mark_eV": -6.4, "upper_mark_eV": -0.4}, "S 3p": {"electrons_per_atom": 4.5, "centre_eV": -3.98, "lower_mark_eV": -6.1, "upper_mark_eV": -1.6}}, "states_at_the_fermi_level_per_eV_per_atom": 0.3, "mean_states_per_eV_per_atom_in_ranges_from_the_fermi_level": {"−1.5 to 0 eV": 0.69, "−0.3 to 0 eV": 0.53, "0 to 0.3 eV": 0.34, "0 to 1.5 eV": 0.48}, "shares_at_the_fermi_level_percent": {"V 3d": 54, "S 3p": 31, "Ru 4d": 12, "the rest": 3}, "states_at_the_fermi_level_per_eV_per_atom_of_its_element": {"Ru 4d": 0.37, "V 3d": 0.54, "S 3p": 0.15}}, "ground_state": {"method": "r²SCAN", "program": "our DFT code", "energy_above_hull_meV_per_atom": 87, "magnetic_order": "ferrimagnetic", "kind_of_order_is_decided_in_this_method": false}, "notes_on_the_results": {"notes": ["Within 1.5 eV of the Fermi level the density of states, per eV and atom and averaged over about 0.1 eV, is highest (0.88) at −1.15 eV. It stays above half of that from −1.48 to −0.12 eV. Within 1.5 eV of the Fermi level it is lowest (0.30) at the Fermi level.", "The remaining notes are on the crystal's structure and ground state.", "The magnetic order is undecided, since most of the net moment is that of V spins, alone or in chains or layers, on which the other spins' couplings largely cancel, and no order was obtained that differs only in that these alternate.", "In its magnetic order, a distortion shifts atoms by up to 0.08 Å, which is averaged out in the structure that is given."]}, "run_times": {"this_property": ["Our DFT code, r²SCAN single point with density of states (10 atoms, 392 k-points, 2,520-point k-mesh for the density of states, spin-polarised): 5.8 min on 16 vCPUs (Intel Xeon)."]}}